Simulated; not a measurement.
{"formula": "Ag3TaSe2S2", "space_group": "Cmm2", "property": "piezoelectric response", "method": {"name": "r²SCAN+rVV10, from the Berry phases and stresses of strained cells, the Born charges and the vibrations at Γ, at 0 K, with the response to a field in r²SCAN", "program": "dft", "known_error": "In our tests of r²SCAN on three crystals like wurtzite, d₃₃ was 2 to 20% from the measured one, and a soft crystal's coefficients, or those whose electrons' and atoms' parts largely cancel, can be much further off."}, "notes": ["The coefficients are the independent ones of one domain, in Voigt's notation, with x along a and y in the plane of a and b. e is for a held strain, and d for a free crystal. Both change sign in the inverted crystal.", "The values leave out spin–orbit coupling.", "The remaining notes are on the crystal's structure and ground state.", "r²SCAN+rVV10 puts Cu's and Ag's filled d levels too high, so such a compound's gap is typically 0.6 to 1.1 eV too narrow, and can close."], "caution": "Some of these results are doubtful; see the notes after them.", "structure": {"cell": {"a": 8.367, "b": 8.825, "c": 6.077}, "sites": [["Ag", "2a", 0, 0, 0], ["Ag", "4c", 0.25, 0.25, 0.4994], ["Ta", "2a", 0, 0, 0.5006], ["Se", "4d", 0.2437, 0, 0.7333], ["S", "4e", 0, 0.2138, 0.2773]], "relaxed_in": "r²SCAN+rVV10", "starting_structure": "a guess, made by putting other elements into another crystal's structure, and relaxing or resizing it with learned potentials"}, "values": {"largest_longitudinal_e_C_per_m2": 0.06, "largest_longitudinal_d_pC_per_N": 4.2, "largest_shear_d_pC_per_N": 7.9, "size_of_hydrostatic_d_pC_per_N": 0.1, "largest_longitudinal_g_mV_m_per_N": 89.4, "largest_thickness_coupling_k2_percent": 0.2, "largest_shear_thickness_coupling_k2_percent": 0.8, "largest_clamped_film_e31f_C_per_m2": 0.07, "largest_harvesting_figure_GPa": 0.12, "e_C_per_m2": {"e15": 0.04, "e24": -0.05, "e31": 0.03, "e32": -0.05, "e33": -0.01}, "d_pC_per_N": {"d15": 6.9, "d24": -7.9, "d31": 3.1, "d32": -3.1, "d33": -0.1}, "elastic_constants_GPa": {"C11": 36.5, "C12": 25.9, "C13": 10.4, "C22": 41.0, "C23": 11.6, "C33": 52.6, "C44": 6.0, "C55": 5.4, "C66": 20.8}}, "ground_state": {"method": "r²SCAN+rVV10", "program": "dft", "energy_above_hull_meV_per_atom": 53, "magnetic_order": "none"}, "notes_on_the_results": {"notes": ["The longitudinal e is largest in size along (x, y, z) = (0.00, 0.80, 0.60), at −0.06 C/m². Of that, +0.05 comes from the electrons with the atoms held, and −0.11 from the atoms' shifts, to which the vibration at 373 cm⁻¹ (80% S and 18% Ta, by kinetic energy) gives −0.15.", "A plate's most nearly longitudinal thickness vibration has a coupling k² of up to 0.2%, with the plate's normal along (x, y, z) = (0.00, 0.80, 0.61). Along it, the static permittivity with the cell held is 5.3, and the stiffness against stretching is 35 GPa. A shear thickness vibration's k² is up to 0.8%, with the normal along b. Its motion is along (x, y, z) = (0.00, 0.00, 1.00), with an e of 0.05 C/m² in size and a stiffness at zero field of 6.0 GPa. The static permittivity along that normal is 5.4.", "In a film that its substrate holds in the plane, the transverse coefficient e₃₁,f, which is the charge on its faces for a stretch in the plane, is up to 0.07 C/m² in size, with the film's normal along (x, y, z) = (0.24, 0.90, 0.36). With that normal, e₃₁,f is +0.07 C/m² for a stretch along (x, y, z) = (0.33, −0.43, 0.84), against +0.03 for one across that. Of the +0.07, −0.07 comes from the electrons with the atoms held, and +0.14 from the atoms' shifts, to which the vibration at 373 cm⁻¹ (80% S and 18% Ta, by kinetic energy) gives +0.28. The harvesting figure e₃₁,f²/ε is up to 0.12 GPa, with the normal along (x, y, z) = (0.25, 0.90, 0.37), where the film's relative permittivity is 5.4.", "In size, the largest longitudinal d is 4.2 pC/N, along (x, y, z) = (0.00, 0.81, 0.58). The largest voltage coefficient g of a plate with electrodes on its faces, which is d over the free crystal's permittivity, both along its normal, is 89.4 mV m/N, along (x, y, z) = (0.00, 0.81, 0.58). The largest shear coefficient of any cut is 7.9 pC/N in size, with the field along b, and the shear in a plane that contains the field. The hydrostatic coefficient, which is the polarisation that an equal pressure on all sides gives, is 0.1 pC/N in size. For a field along the polar axis, in whichever sense gives the larger result, the least of the three principal strain coefficients is −3.1 pC/N.", "No total e here reaches 0.1 C/m², and two programs' values can differ by 0.02 C/m², so e and the figures that follow from it are rough."]}, "run_times": {"this_property": ["r²SCAN+rVV10 finite-difference Γ-point phonons with their ground state (8 atoms, 105 k-points): 77 s on 16 vCPUs (AMD EPYC).", "r²SCAN DFPT permittivity and Born charges with their ground state (8 atoms, 105 k-points, further k-points of its own for the field's response): 18 s on 16 vCPUs (AMD EPYC).", "r²SCAN+rVV10 single point with Berry-phase polarisation, 7 runs (8 atoms, 4×4×4 k-mesh): 19 to 22 s each on 4 vCPUs (AMD EPYC), summing to 2.4 min.", "Together these used 35 vCPU-minutes."]}}